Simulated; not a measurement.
{"material": "amorphous SiO₂/largely crystalline HfO₂ with an oxide layer of 50% Sr and 50% Zr, at 10.9×10¹⁴ cations/cm²", "family": "thinner and thicker dipole layers between amorphous silica and largely crystalline hafnia", "design": {"dopant": "Zr", "codopant": "Sr", "share": 50, "cations": 12}, "added_cations_1e14_per_cm2": {"Sr": 5.44, "Zr": 5.44}, "method": "Learned potentials made this structure. NEP89 quenched the two films, and PET-MAD relaxed them, and then, with every mass set to 25 u, melted the middle of the stack at 5000 K, held it at 3200 K for 4.5 ps, cooled it to 1400 K in 9 ps and then to 100 K, and relaxed it. r²SCAN at 500 eV (PAW, Γ point, dipole correction) then relaxed it for up to 12 steps, towards 0.12 eV/Å. Atoms tagged 0 stayed where the potentials put them, and those tagged 2 moved as one body. The undoped stacks' and crystalline oxides' values were calculated beforehand in the DFT code, with the same PAW files. A threshold shift is the vacuum step of a blank, which is the same stack with a layer of HfO₂, less this stack's. The blank's layer has as many cations as this one. What HSE06 adds to the blank is taken from a blank with eight. No cell was tested for whether bonds still join the silica to the hafnia.", "check_against_measurements": "At this dose the method failed its check. With La, Al and Y, mean shifts from the blank were 0.37 V off, where predicting no shift gives 0.29, though the three came out in the measured order. From the stack with no layer, which wasn't the check's zero, they were 0.20 V off. The measured values were interpolated or scaled from other doses, and the other elements and quantities are unchecked at this one. Measured with Sr alone, in other stacks: the most negative of five caps of unknown dose (Kirsch et al., Applied Physics Letters, 2008), whose shifts were 0.25 to 0.6 V in size (Sivasubramani et al., VLSI Symposium 2007). No measured shift was compared for Zr.", "limits": "There is no silicon channel, gate metal or fixed charge, and the layer was put at the interface by hand. The potentials have no explicit long-range electrostatics. PET-MAD's energies favour large dipoles more than r²SCAN's do, so it probably exaggerates differences between layers. The slab's free faces can set its gap. The melt's height is fixed by an assumed volume for each oxide, which the added thickness mostly repeats.", "note": "This is one small glass. Its step scatters from glass to glass by 0.6 to 1.2 V, depending on the layer, so only the mean of many is a prediction. A state's shares are as the DFT code divides it among the atoms, and another division would give other shares.", "zero_of_the_shifts": "The blank only adds HfO₂ to HfO₂, which should shift nothing, yet its vacuum step lies 0.41 ± 0.05 V from that of the stack with no layer, for an unknown cause. So the zero of these shifts is unsure by about that much, and those from the blank were mostly more negative than the measured ones.", "threshold_shift_of_all_cells_V": {"mean": -0.906, "standard_error": 0.074, "cells": 127, "mean_from_the_stack_with_no_layer": -0.501}, "r2SCAN": {"vacuum_step_hafnia_less_silica_eV": -0.642, "slab_gap_eV": 3.957, "highest_filled_state_shares": {"O": 0.94, "Si": 0.05, "Hf": 0.0, "Sr": 0.01, "Zr": 0.0}, "lowest_empty_state_shares": {"O": 0.37, "Si": 0.0, "Hf": 0.2, "Sr": 0.0, "Zr": 0.42}, "threshold_shift_V": -1.236, "largest_force_left_eV_per_angstrom": 0.057, "dopants": {"Sr": {"effective_coordination_number": 6.07, "oxygen_bond_angstrom": 2.634, "share_of_its_oxygens_on_Si": 0.48, "share_of_its_oxygens_on_Hf": 0.52}, "Zr": {"effective_coordination_number": 5.37, "oxygen_bond_angstrom": 2.081, "share_of_its_oxygens_on_Si": 0.41, "share_of_its_oxygens_on_Hf": 0.55}}, "Si_O_Si_bridges": 40, "oxygens_on_one_Si": 16, "O_O_bonds": 0}, "structure_from_the_learned_potentials": {"cell_angstrom": [10.5, 10.5, 31.0], "elements": "O O O O O O Si O O O O Si O Si O O O O O O Si Si O O O Si O O Si Si O O Si O O O Si Si O O O Si O Si O Si O O O O O Si Si Si O O Si Si O Si O Si O Si O O O Si O O O Si O O O Hf O O O Hf Hf Hf O O O Hf Hf O O O O O O O O O O O Hf O O Hf O Hf O Hf O O Hf Hf O O Hf O O Hf Hf Hf O O O O O Hf Hf Hf O O O O O O Hf O O O Hf Hf O O Hf Hf O O O O Sr O Zr O O O Zr O O Sr O Zr O O Zr O O O Sr O O O O Sr Zr Zr Sr Sr", "tags": "100011010110110101000100011010111101001101001011100110001101101100100010121122221211212212122221111112212112212121122112222121111212211211122212111111111111111111111111111111", "positions_angstrom": [[9.706, 9.399, 12.645], [0.661, 9.747, 8.448], [6.392, 0.08, 6.183], [7.056, 6.276, 8.073], [0.249, 3.982, 12.967], [6.704, 3.984, 9.715], [3.548, 4.322, 8.695], [0.325, 0.336, 15.394], [1.014, 5.761, 5.825], [2.259, 8.373, 10.252], [6.31, 1.11, 10.294], [2.032, 4.522, 6.124], [4.103, 7.273, 11.851], [6.866, 10.038, 10.078], [0.21, 8.219, 6.33], [8.572, 2.244, 9.798], [8.786, 9.761, 7.173], [3.786, 5.272, 10.0], [6.623, 9.384, 8.598], [3.448, 2.837, 9.342], [7.683, 5.137, 9.004], [5.053, 8.58, 12.161], [4.848, 4.446, 7.726], [6.923, 8.059, 6.248], [3.56, 4.6, 5.472], [10.078, 6.595, 9.802], [5.9, 5.475, 11.746], [0.083, 6.417, 8.237], [1.758, 9.715, 9.653], [8.781, 2.547, 8.198], [4.153, 9.923, 12.41], [3.515, 4.736, 12.619], [10.022, 1.456, 16.282], [2.534, 0.992, 19.566], [0.452, 0.403, 6.07], [8.417, 4.957, 12.364], [10.4, 6.648, 6.626], [6.131, 1.59, 6.751], [0.277, 5.677, 10.974], [10.245, 6.5, 13.404], [1.228, 3.154, 5.675], [10.0, 5.282, 12.377], [7.602, 1.926, 7.31], [0.953, 1.858, 6.636], [9.989, 8.106, 10.332], [5.069, 4.354, 6.119], [8.571, 6.018, 9.973], [6.168, 8.954, 11.051], [6.479, 4.577, 14.215], [2.431, 1.623, 7.246], [10.278, 2.245, 7.69], [0.103, 2.584, 13.744], [7.105, 2.563, 10.477], [3.51, 1.493, 8.438], [5.62, 2.829, 5.799], [5.017, 1.381, 7.904], [8.438, 5.102, 17.711], [6.872, 4.535, 12.667], [8.871, 6.285, 6.14], [4.28, 5.652, 11.546], [1.609, 1.959, 13.566], [7.275, 6.494, 6.481], [5.679, 8.343, 13.664], [9.798, 9.557, 11.047], [2.263, 4.556, 7.736], [8.531, 4.134, 8.066], [8.44, 10.155, 10.421], [10.399, 9.663, 7.003], [6.222, 5.468, 5.726], [3.064, 0.186, 9.247], [0.725, 10.387, 10.828], [7.186, 9.444, 7.062], [0.868, 5.434, 16.2], [4.076, 10.202, 25.515], [3.661, 8.96, 18.328], [9.184, 9.873, 21.384], [9.312, 2.556, 23.514], [7.572, 7.762, 25.47], [7.578, 10.205, 25.518], [5.823, 3.803, 25.098], [5.787, 10.452, 21.362], [7.575, 1.145, 23.993], [6.451, 7.732, 18.286], [7.728, 0.855, 21.852], [4.074, 2.509, 25.465], [1.007, 10.413, 18.795], [4.078, 6.39, 23.992], [9.325, 0.026, 23.704], [6.694, 3.599, 20.396], [4.072, 4.953, 25.523], [0.538, 0.897, 21.91], [2.318, 2.549, 23.513], [0.578, 4.949, 25.528], [9.32, 7.803, 23.512], [5.827, 0.026, 23.701], [5.204, 10.3, 16.41], [6.928, 0.384, 14.046], [9.719, 0.267, 19.74], [2.61, 8.741, 16.441], [7.353, 6.111, 21.803], [5.701, 0.485, 19.537], [5.828, 9.055, 25.09], [5.821, 2.553, 23.51], [5.342, 3.895, 18.741], [7.573, 4.954, 25.527], [2.256, 1.776, 21.383], [4.037, 3.862, 20.508], [0.568, 2.507, 25.468], [9.322, 3.804, 25.102], [7.422, 7.26, 20.041], [5.827, 5.274, 23.708], [4.124, 5.175, 17.826], [7.575, 6.393, 23.998], [3.921, 6.156, 21.926], [4.127, 1.164, 21.929], [2.329, 9.052, 25.091], [0.579, 6.387, 23.995], [4.369, 0.423, 18.12], [4.955, 2.334, 17.633], [2.334, 7.798, 23.506], [7.568, 2.511, 25.471], [4.082, 7.76, 25.463], [9.326, 5.277, 23.716], [2.778, 8.044, 21.42], [4.075, 1.14, 23.99], [5.734, 4.888, 21.542], [1.058, 6.493, 21.52], [7.275, 9.024, 21.06], [1.23, 3.414, 20.974], [0.584, 7.758, 25.462], [4.418, 9.005, 21.296], [2.327, 5.271, 23.705], [9.326, 9.056, 25.096], [1.521, 7.724, 15.102], [6.91, 4.548, 17.599], [0.576, 10.198, 25.521], [2.437, 1.341, 15.314], [4.53, 7.106, 18.389], [9.39, 8.042, 20.421], [2.323, 0.023, 23.702], [0.574, 1.139, 23.995], [2.324, 3.803, 25.098], [1.306, 9.046, 20.438], [5.828, 7.802, 23.506], [1.126, 5.209, 19.014], [2.429, 3.079, 16.329], [1.852, 8.603, 12.652], [8.818, 6.117, 18.97], [5.065, 10.248, 14.407], [10.374, 2.865, 15.416], [2.406, 0.251, 17.121], [4.247, 1.686, 14.418], [10.184, 6.985, 15.311], [4.089, 7.342, 16.34], [0.867, 8.501, 17.864], [6.566, 2.519, 15.632], [2.825, 6.926, 19.702], [2.363, 5.04, 20.713], [9.406, 1.638, 13.328], [9.397, 3.825, 17.911], [8.826, 10.346, 14.267], [0.264, 1.646, 17.707], [6.758, 2.971, 12.027], [8.694, 5.956, 16.351], [9.082, 2.806, 20.81], [8.827, 8.492, 15.191], [5.653, 6.014, 19.878], [8.49, 1.075, 16.123], [2.984, 9.851, 14.793], [6.669, 7.151, 15.63], [0.887, 3.922, 17.383], [0.45, 7.182, 19.504], [3.162, 5.248, 15.196], [3.611, 2.273, 12.095]]}, "structure_after_r2SCAN": {"cell_angstrom": [10.5, 10.5, 31.0], "elements": "O O O O O O Si O O O O Si O Si O O O O O O Si Si O O O Si O O Si Si O O Si O O O Si Si O O O Si O Si O Si O O O O O Si Si Si O O Si Si O Si O Si O Si O O O Si O O O Si O O O Hf O O O Hf Hf Hf O O O Hf Hf O O O O O O O O O O O Hf O O Hf O Hf O Hf O O Hf Hf O O Hf O O Hf Hf Hf O O O O O Hf Hf Hf O O O O O O Hf O O O Hf Hf O O Hf Hf O O O O Sr O Zr O O O Zr O O Sr O Zr O O Zr O O O Sr O O O O Sr Zr Zr Sr Sr", "tags": "100011010110110101000100011010111101001101001011100110001101101100100010121122221211212212122221111112212112212121122112222121111212211211122212111111111111111111111111111111", "positions_angstrom": [[9.822, 9.274, 12.644], [0.661, 9.747, 8.448], [6.392, 0.08, 6.183], [7.056, 6.276, 8.073], [0.37, 3.83, 12.919], [6.73, 3.917, 9.698], [3.548, 4.322, 8.695], [0.639, 0.17, 15.368], [1.014, 5.761, 5.825], [2.362, 8.288, 10.102], [6.422, 1.048, 10.351], [2.032, 4.522, 6.124], [4.224, 7.158, 11.776], [6.992, 9.976, 10.073], [0.21, 8.219, 6.33], [8.648, 2.223, 9.794], [8.786, 9.761, 7.173], [3.853, 5.277, 9.961], [6.623, 9.384, 8.598], [3.448, 2.837, 9.342], [7.683, 5.137, 9.004], [5.249, 8.415, 12.047], [4.848, 4.446, 7.726], [6.923, 8.059, 6.248], [3.56, 4.6, 5.472], [10.107, 6.509, 9.806], [6.082, 5.462, 11.655], [0.083, 6.417, 8.237], [1.805, 9.651, 9.609], [8.781, 2.547, 8.198], [4.413, 9.803, 12.235], [3.772, 4.528, 12.512], [10.406, 1.304, 16.328], [3.219, 0.606, 19.327], [0.452, 0.403, 6.07], [8.574, 5.014, 12.477], [10.4, 6.648, 6.626], [6.131, 1.59, 6.751], [0.325, 5.513, 10.894], [10.639, 6.405, 13.335], [1.228, 3.154, 5.675], [10.187, 5.187, 12.383], [7.602, 1.926, 7.31], [0.953, 1.858, 6.636], [10.094, 8.001, 10.379], [5.069, 4.354, 6.119], [8.578, 5.988, 9.991], [6.4, 8.78, 10.977], [6.524, 4.58, 14.161], [2.431, 1.623, 7.246], [10.278, 2.245, 7.69], [0.354, 2.428, 13.709], [7.197, 2.528, 10.484], [3.51, 1.493, 8.438], [5.62, 2.829, 5.799], [5.017, 1.381, 7.904], [8.915, 4.772, 17.394], [7.018, 4.552, 12.64], [8.871, 6.285, 6.14], [4.444, 5.545, 11.48], [1.838, 1.791, 13.442], [7.275, 6.494, 6.481], [5.912, 8.176, 13.517], [9.9, 9.465, 11.057], [2.263, 4.556, 7.736], [8.531, 4.134, 8.066], [8.578, 10.093, 10.37], [10.399, 9.663, 7.003], [6.222, 5.468, 5.726], [3.064, 0.186, 9.247], [0.831, 10.273, 10.84], [7.186, 9.444, 7.062], [1.37, 5.245, 16.127], [4.797, 9.8, 25.228], [4.115, 8.612, 18.196], [9.824, 9.412, 21.173], [10.034, 2.154, 23.226], [8.294, 7.36, 25.182], [8.299, 9.803, 25.23], [6.545, 3.402, 24.81], [6.469, 10.064, 21.07], [8.296, 0.743, 23.705], [6.945, 7.41, 18.071], [8.409, 0.445, 21.575], [4.795, 2.108, 25.177], [1.608, 10.036, 18.63], [4.8, 5.988, 23.704], [10.046, -0.376, 23.416], [7.27, 3.168, 20.096], [4.794, 4.551, 25.236], [1.328, 0.549, 21.611], [3.04, 2.148, 23.225], [1.3, 4.547, 25.24], [10.042, 7.402, 23.224], [6.548, -0.375, 23.413], [5.308, 9.703, 16.16], [7.27, 0.162, 14.169], [10.3, -0.18, 19.524], [3.239, 8.482, 16.212], [8.021, 5.685, 21.497], [6.326, 0.038, 19.224], [6.549, 8.653, 24.802], [6.542, 2.151, 23.222], [5.873, 3.502, 18.516], [8.295, 4.552, 25.24], [3.006, 1.513, 21.109], [4.584, 3.385, 20.331], [1.29, 2.105, 25.18], [10.044, 3.402, 24.814], [8.004, 6.876, 19.766], [6.548, 4.872, 23.42], [4.591, 4.786, 17.7], [8.296, 5.991, 23.71], [4.611, 5.769, 21.648], [4.84, 0.754, 21.649], [3.05, 8.65, 24.803], [1.3, 5.985, 23.707], [4.856, 0.074, 17.965], [5.504, 1.934, 17.378], [3.056, 7.397, 23.218], [8.289, 2.109, 25.183], [4.804, 7.358, 25.176], [10.048, 4.875, 23.428], [3.429, 7.71, 21.185], [4.796, 0.739, 23.702], [6.404, 4.483, 21.277], [1.71, 6.136, 21.38], [7.926, 8.617, 20.821], [1.84, 3.078, 20.742], [1.305, 7.356, 25.174], [5.109, 8.583, 20.99], [3.048, 4.87, 23.417], [10.047, 8.654, 24.808], [2.042, 7.482, 14.944], [7.396, 4.18, 17.32], [1.298, 9.797, 25.233], [2.714, 1.087, 15.176], [5.041, 6.751, 18.204], [9.992, 7.593, 20.207], [3.044, -0.378, 23.414], [1.295, 0.737, 23.707], [3.046, 3.401, 24.81], [1.894, 8.668, 20.244], [6.549, 7.4, 23.218], [1.636, 4.874, 18.9], [2.894, 2.81, 16.201], [2.034, 8.375, 12.546], [9.327, 5.843, 18.58], [5.352, 10.113, 14.2], [10.798, 2.673, 15.39], [2.842, -0.052, 16.934], [4.536, 1.513, 14.248], [10.702, 6.796, 15.292], [4.614, 6.967, 16.195], [1.408, 8.153, 17.657], [7.054, 2.407, 15.366], [3.371, 6.552, 19.505], [2.971, 4.694, 20.546], [9.602, 1.508, 13.403], [9.887, 3.518, 17.702], [9.189, 10.157, 14.374], [0.786, 1.413, 17.685], [6.971, 2.969, 12.042], [9.134, 5.575, 15.995], [9.743, 2.307, 20.351], [9.316, 8.309, 15.261], [6.254, 5.581, 19.603], [8.866, 0.945, 16.206], [3.256, 9.682, 14.54], [7.12, 7.054, 15.476], [1.409, 3.69, 17.246], [1.068, 6.839, 19.282], [3.833, 4.881, 15.073], [3.767, 2.057, 11.956]]}, "run_times": ["melt and quench of 2 cells with the learned potential PET-MAD, 64 runs (174 atoms): 2,868 to 5,263 s each on 4 vCPUs (AMD EPYC, Intel Xeon).", "r²SCAN relaxation, 127 runs (174 atoms): 126 to 1,047 s each on 16 vCPUs (AMD EPYC, Intel Xeon).", "HSE06 single point, 4 runs (174 atoms): 421 to 773 s each on 16 vCPUs (AMD EPYC)."]}